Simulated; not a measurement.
{"formula": "MoPd9Zn2", "space_group": "P4/mmm", "property": "optical response and colour of a metal", "method": {"name": "r²SCAN", "program": "dft", "known_error": "In our tests on 21 metals, its reflectance near 633 nm missed the measured one by 4 percentage points in the median, but by 19 to 28 in copper, TiN and AuAl₂, and in an earlier test by 38 in VN."}, "notes": ["The spectrum is that of independent particles, without local fields or spin–orbit coupling. The free electrons' damping isn't calculated, but taken as 0.1 eV. The transitions between bands are smeared by 0.1 eV, and their lifetimes, which would smooth peaks and dips, are left out.", "A reflectance is a flat surface's at normal incidence, and the colour is that of its mirror reflection in daylight. They and ε are means over polarisations. The film is free-standing and has that mean ε, and the sunlight is AM1.5G. The sphere is far smaller than the wavelength, and a value for a range is a mean over photon energy.", "The lowest plasmon is taken as the first energy at which ε₁ rises through zero with an ε₂ under 2, or under 5 if that zero is sharp."], "values": {"unscreened_plasma_energy_of_free_electrons_eV": 3.27, "least_unscreened_plasma_energy_over_polarisations_eV": 2.14, "polarisation_of_plasmon_and_onset": "across c", "lowest_plasmon_eV": null, "interband_onset_eV": null, "reflectance_percent": {"450 nm": 63, "550 nm": 65, "633 nm": 67, "650 nm": 68}, "permittivity_at_633_nm": {"ε1": -11, "ε2": 28}, "interband_ε2": {"0.5 eV": 92, "0.75 eV": 69, "1 eV": 56, "1.25 eV": 45, "1.5 eV": 51, "2 eV": 27, "3 eV": 17, "5 eV": 5.7}, "plasmonic_quality_−ε1/ε2_at_633_nm": 0.39, "colour_CIELAB": {"L*": 84, "a*": 1, "b*": 1, "C*": 1}, "sunlight_absorbed_by_an_opaque_piece_percent": 33, "daylight_through_a_10_nm_film_percent": 16, "width_of_hyperbolic_range_eV": 0.0, "absorption_of_a_small_sphere_in_water_um2_per_um3": {"400 to 700 nm": 11, "700 to 1350 nm": 2.9}, "mean_interband_ε2_from_800_to_2500_nm": 59}, "structure": {"cell": {"a": 3.877, "c": 11.692}, "sites": [["Mo", "1a", 0, 0, 0], ["Pd", "1c", 0.5, 0.5, 0], ["Pd", "2e", 0, 0.5, 0.5], ["Pd", "2h", 0.5, 0.5, 0.3312], ["Pd", "4i", 0, 0.5, 0.1632], ["Zn", "2g", 0, 0, 0.3397]], "relaxed_in": "r²SCAN", "starting_structure": "a calculated one from the Alexandria database"}, "ground_state": {"method": "r²SCAN", "program": "dft", "energy_above_hull_meV_per_atom": 32, "magnetic_order": "none"}, "notes_on_the_results": {"notes": ["The free electrons' plasma energy is 3.27 eV (3.7 across c and 2.1 along c). The plasmon is given for light polarised across c, where the crystal conducts best. That polarisation's ε₁ first rises through zero at 8.41 eV, but with an ε₂ of 2.4 that is too damped to count as a plasmon. With such a loss a zero counts only if its width is under a fifth of its energy, and this one's width is 7.46 eV. That polarisation has no plasmon up to 24 eV.", "For light polarised across c, the ε₂ of the transitions between bands is already over 1 at 0.3 eV, the lowest energy that is looked at, so no onset is given.", "At 633 nm, depending on the polarisation, it reflects 67% across c and 65% along c, a contrast of 2 points.", "The absorption of a small sphere of it in water has no strong, clear peak between 0.5 and 5 eV, but rises to 94 μm² per μm³ by 5 eV. The sphere's plasmon needs ε₁ near −3.5 and a small ε₂.", "From 0.32 eV to 1.61 eV, ε₁ is negative for one polarisation and positive for another. But to count as hyperbolic it has to be larger in size than ε₂ in both, and no such range is 0.05 eV wide. Within that stretch it comes nearest at 1.05 eV, where ε is −12 + 55i across c and 10 + 46i along c."]}, "run_times": {"this_property": ["r²SCAN single point with independent-particle optics (12 atoms, 324 k-points, 162-point k-mesh for the optics, 205 bands, k·p interpolation between the k-points): 3.0 min on 4 vCPUs (AMD EPYC)."]}}